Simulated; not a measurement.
{"material": "amorphous Ta₇₁Sc₂₉ oxide", "family": "amorphous high-κ oxides", "design": {"base": "Ta", "second": "Sc", "second_percent": 29, "third": null, "third_percent": 0, "fourth": null, "fourth_percent": 0, "nitrogen": 0}, "nominal_atomic_percent": {"O": 68.85, "Sc": 9.03, "Ta": 22.12}, "method": "One cell of this glass, which learned potentials quenched from the melt and DFT then relaxed. One cell's values scatter about the glass's. Springs kept the hot anions from pairing. So fast a quench leaves more disorder than a real glass has, and the composition may really crystallise or unmix. VASP then calculated the cells in r²SCAN+rVV10 at one k-point, without spin. A cell counts as relaxed if no force is over 0.15 eV/Å. A learned potential proposes how the ions follow a strain or a field, and directions in which it slides are pinned. That can leave one cell's modulus a fifth too high. The moduli are Voigt's averages, an upper bound. Neighbours are counted within 1.32 times the cation's usual distance to its three nearest anions, and their means are over the cations. The mean bond length averages each kind of bond's median. The formation energy is from the elements' crystals and molecules, whose runs had their own cutoff and k-meshes, with no correction. The electrons' responses are plain r²SCAN's. The spectrum is of independent electrons on a finer mesh, with the empty bands raised by HSE06's shift. Tauc's line is fitted where α is 30,000 to 200,000 per cm, and no gap is given where it ends well below the cells' lowest transitions. The index is at 633 nm, from ε∞ in a finite field, with that spectrum's dispersion.", "check_against_measurements": {"summary": "Against measurements on dense films and bulk glasses of oxides and oxynitrides, this method's mean error, and its root-mean-square error in a change, were: density 1% low and 5% (45 cases); Young's modulus 18% low and 21% (29 cases); index 1% high and 3% (34 cases); dielectric constant κ 3% low and 37% (76 cases); Tauc gap 13% low and 23% (31 cases, and 1 with no value). Over amorphous materials of all sorts, they were 1% high and 2% for 50 bond lengths, and 1% high and 13% for 53 coordination numbers. No formation energy or thermal conductivity was compared.", "properties": {"density": {"bar": "met", "least_change_taken_as_resolved": "12%"}, "Young's modulus": {"bar": "missed, with an error in a change of 21% (23% among films), against a bar of 11% and 64% for predicting no change", "least_change_taken_as_resolved": "26%"}, "refractive index": {"bar": "missed, with an error in a change of 4.1% among films, against a bar of 3.5% and 19% for predicting no change", "least_change_taken_as_resolved": "7%"}, "dielectric constant κ": {"bar": "missed, with an error in a change of 37% (45% among films), against a bar of 15% and 90% for predicting no change", "least_change_taken_as_resolved": "57%"}, "Tauc gap": {"bar": "missed, with an error in a change of 23%, against a bar of 9% and 39% for predicting no change", "least_change_taken_as_resolved": "26%"}, "mean bond length": {"bar": "missed, with an error in a change of 2.7% among films, against a bar of 2% and 22% for predicting no change", "least_change_taken_as_resolved": "4%"}, "mean coordination number": {"bar": "missed, with an error in a change of 13% (15% among films), against a bar of 10% and 69% for predicting no change", "least_change_taken_as_resolved": "17%"}}}, "atoms_in_the_cell": {"O": 66, "Sc": 9, "Ta": 21}, "density_g_per_cm3": 7.0, "youngs_modulus_gpa": 98.284, "mean_coordination": 5.733, "mean_bond_length_angstrom": 2.02, "formation_energy_ev_per_atom": -3.226, "bulk_modulus_gpa": 67.705, "shear_modulus_gpa": 39.062, "failures": [], "structure_from_the_learned_potential": {"cubic_cell_side_angstrom": 10.797, "positions_angstrom": {"O": [[10.72, 9.144, 3.426], [1.463, 1.594, 7.915], [3.39, 3.742, 7.646], [6.483, 0.279, 1.083], [1.687, 5.945, 10.633], [6.418, 2.247, 4.522], [5.144, 10.491, 4.36], [0.466, 8.892, 8.512], [9.383, 5.546, 1.759], [6.586, 5.146, 1.714], [0.568, 3.428, 2.763], [5.119, 7.902, 10.433], [10.606, 8.182, 0.197], [8.876, 4.012, 3.931], [2.79, 8.612, 0.332], [6.503, 3.042, 6.954], [7.426, 2.233, 2.258], [1.014, 6.705, 2.342], [2.346, 2.881, 10.322], [3.683, 8.089, 8.482], [9.705, 5.611, 10.135], [8.451, 4.764, 6.6], [9.252, 9.494, 6.056], [7.046, 1.47, 9.353], [0.34, 4.658, 8.064], [0.839, 4.19, 5.602], [10.391, 6.543, 4.631], [4.178, 1.53, 6.365], [0.588, 0.503, 4.832], [7.704, 10.385, 3.281], [5.272, 10.187, 8.585], [8.27, 3.438, 0.346], [7.846, 7.285, 5.33], [0.361, 0.36, 10.361], [5.235, 2.885, 0.274], [9.862, 6.685, 7.283], [4.601, 1.43, 2.435], [2.293, 2.26, 4.436], [2.519, 10.173, 8.895], [1.083, 8.13, 5.907], [8.841, 1.957, 5.966], [8.997, 3.005, 8.507], [2.778, 8.756, 3.552], [3.661, 0.623, 10.6], [5.251, 5.518, 6.999], [2.005, 6.495, 7.59], [3.954, 6.372, 1.929], [2.016, 1.211, 1.738], [5.099, 6.841, 4.034], [8.619, 8.63, 8.855], [8.762, 9.932, 0.483], [5.641, 8.858, 2.245], [3.382, 3.86, 2.212], [8.394, 7.92, 2.812], [9.366, 0.248, 8.469], [5.079, 8.432, 5.734], [4.154, 4.157, 4.774], [6.739, 7.574, 7.456], [7.576, 7.418, 0.477], [2.107, 6.181, 4.782], [9.887, 1.299, 2.854], [4.051, 5.57, 9.734], [6.688, 5.1, 4.627], [7.3, 5.403, 9.325], [2.865, 9.966, 6.432], [6.974, 0.174, 6.768]], "Sc": [[5.576, 6.565, 8.812], [2.11, 1.045, 6.095], [9.301, 3.172, 2.202], [5.057, 10.427, 6.585], [2.118, 4.279, 4.027], [2.294, 4.733, 8.93], [5.064, 5.039, 3.038], [8.646, 6.139, 3.788], [9.567, 10.486, 4.327]], "Ta": [[3.496, 6.894, 0.275], [3.537, 2.343, 1.15], [0.083, 6.491, 0.714], [8.631, 8.096, 7.038], [6.272, 0.921, 3.175], [4.128, 9.597, 9.862], [9.27, 4.774, 8.351], [1.884, 1.088, 9.618], [7.801, 3.415, 5.384], [6.067, 6.668, 5.755], [2.062, 8.585, 7.557], [7.826, 5.549, 0.392], [0.717, 5.901, 6.24], [4.609, 8.72, 3.81], [9.935, 9.684, 9.771], [7.537, 9.028, 1.664], [0.951, 1.614, 3.224], [8.066, 1.31, 7.723], [6.865, 2.019, 0.323], [1.082, 7.824, 3.942], [4.68, 3.362, 6.413]]}}, "structure_relaxed_by_dft": {"cubic_cell_side_angstrom": 10.766, "positions_angstrom": {"O": [[10.632, 9.127, 3.444], [1.456, 1.574, 7.891], [3.373, 3.719, 7.62], [6.451, 0.251, 1.056], [1.698, 5.942, 10.612], [6.367, 2.254, 4.482], [5.125, 10.437, 4.352], [0.479, 8.835, 8.547], [9.333, 5.529, 1.766], [6.56, 5.105, 1.696], [0.57, 3.428, 2.712], [5.125, 7.885, 10.441], [10.561, 8.158, 0.247], [8.834, 3.989, 3.877], [2.782, 8.616, 0.349], [6.518, 3.012, 6.922], [7.415, 2.189, 2.228], [1.008, 6.665, 2.373], [2.34, 2.902, 10.284], [3.704, 8.061, 8.495], [9.701, 5.569, 10.124], [8.516, 4.709, 6.534], [9.24, 9.465, 6.055], [7.034, 1.434, 9.299], [0.357, 4.649, 8.047], [0.818, 4.168, 5.563], [10.347, 6.513, 4.635], [4.186, 1.538, 6.322], [0.613, 0.508, 4.797], [7.677, 10.355, 3.275], [5.261, 10.17, 8.56], [8.245, 3.423, 0.31], [7.83, 7.226, 5.366], [0.338, 0.371, 10.337], [5.232, 2.898, 0.233], [9.82, 6.666, 7.297], [4.574, 1.428, 2.405], [2.305, 2.281, 4.383], [2.524, 10.135, 8.907], [1.061, 8.119, 5.918], [8.811, 1.864, 5.87], [8.98, 2.964, 8.439], [2.726, 8.74, 3.54], [3.678, 0.66, 10.554], [5.261, 5.482, 7.007], [2.018, 6.48, 7.576], [3.908, 6.407, 1.992], [2.021, 1.219, 1.679], [5.27, 6.865, 3.939], [8.577, 8.594, 8.876], [8.738, 9.939, 0.514], [5.589, 8.889, 2.199], [3.402, 3.888, 2.186], [8.304, 7.87, 2.826], [9.35, 0.216, 8.432], [4.953, 8.366, 5.713], [4.118, 4.183, 4.766], [6.673, 7.608, 7.438], [7.554, 7.403, 0.469], [2.113, 6.178, 4.798], [9.864, 1.294, 2.838], [4.055, 5.564, 9.734], [6.652, 5.039, 4.667], [7.321, 5.405, 9.265], [2.848, 9.96, 6.444], [6.958, 0.107, 6.732]], "Sc": [[5.554, 6.572, 8.806], [2.114, 1.07, 6.061], [9.275, 3.144, 2.162], [5.025, 10.382, 6.561], [2.094, 4.308, 3.986], [2.303, 4.721, 8.923], [5.066, 5.029, 3.032], [8.604, 6.113, 3.789], [9.521, 10.526, 4.358]], "Ta": [[3.478, 6.891, 0.309], [3.542, 2.375, 1.107], [0.085, 6.456, 0.736], [8.587, 8.087, 7.044], [6.225, 0.902, 3.161], [4.156, 9.59, 9.874], [9.243, 4.749, 8.323], [1.879, 1.079, 9.595], [7.791, 3.38, 5.341], [6.032, 6.667, 5.752], [2.068, 8.553, 7.566], [7.817, 5.539, 0.387], [0.705, 5.876, 6.238], [4.565, 8.681, 3.773], [9.909, 9.645, 9.778], [7.494, 9.014, 1.66], [0.97, 1.611, 3.181], [8.057, 1.272, 7.671], [6.855, 2.003, 0.294], [1.041, 7.822, 3.958], [4.682, 3.38, 6.39]]}}, "run_times": ["melt and quench on the learned potential PET-MAD-S 1.6 (with VASP's single points, to correct its pressure), 6 runs (96 to 103 atoms): 5,459 to 7,252 s each on 4 vCPUs (AMD EPYC).", "r²SCAN+rVV10 relaxation in VASP, 6 runs (96 to 103 atoms): 519 to 4,183 s each on 16 vCPUs (AMD EPYC).", "r²SCAN response to a field in VASP, 4 runs (96 to 103 atoms): 1,844 to 2,942 s each on 16 vCPUs (AMD EPYC, Intel Xeon).", "r²SCAN+rVV10 force constants in VASP, 4 runs (96 to 103 atoms): 585 to 841 s each on 16 vCPUs (AMD EPYC, Intel Xeon).", "r²SCAN+rVV10 elastic constants in VASP, 6 runs (96 to 103 atoms): 1,205 to 1,713 s each on 16 vCPUs (AMD EPYC).", "HSE06 levels in VASP, 4 runs (96 to 103 atoms): 282 to 415 s each on 16 vCPUs (AMD EPYC, Intel Xeon).", "r²SCAN optical spectrum in VASP, 4 runs (96 to 103 atoms): 720 to 1,182 s each on 16 vCPUs (AMD EPYC)."]}